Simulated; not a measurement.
{"formula": "TiNiRuPt", "space_group": "Pmmm", "property": "optical response and colour of a metal", "method": {"name": "r²SCAN", "program": "dft", "known_error": "In our tests on 21 metals, its reflectance near 633 nm missed the measured one by 4 percentage points in the median, but by 19 to 28 in copper, TiN and AuAl₂, and in an earlier test by 38 in VN."}, "notes": ["The spectrum is that of independent particles, without local fields or spin–orbit coupling. The free electrons' damping isn't calculated, but taken as 0.1 eV. The transitions between bands are smeared by 0.1 eV, and their lifetimes, which would smooth peaks and dips, are left out.", "A reflectance is a flat surface's at normal incidence, and the colour is that of its mirror reflection in daylight. They and ε are means over polarisations. The film is free-standing and has that mean ε, and the sunlight is AM1.5G. The sphere is far smaller than the wavelength, and a value for a range is a mean over photon energy.", "These are the figures of the magnetic order that is given, and can change much with that order. The plasma energy and colour can be far off if the moments are false.", "The lowest plasmon is taken as the first energy at which ε₁ rises through zero with an ε₂ under 2, or under 5 if that zero is sharp. The strongest peak of energy loss can lie far higher. Over 8 eV ε₁ often grazes zero, so the plasmon can be many eV wide, and another zero could have counted. Its energy hasn't been tested against measurement."], "caution": "The crystal's structure or ground state is in some doubt; see the notes after the results.", "structure": {"cell": {"a": 3.611, "b": 3.788, "c": 3.947}, "sites": [["Ti", "1a", 0, 0, 0], ["Ni", "1g", 0, 0.5, 0.5], ["Ru", "1f", 0.5, 0.5, 0], ["Pt", "1d", 0.5, 0, 0.5]], "relaxed_in": "r²SCAN", "starting_structure": "a calculated one from the Alexandria database"}, "values": {"unscreened_plasma_energy_of_free_electrons_eV": 4.71, "least_unscreened_plasma_energy_over_polarisations_eV": 4.04, "polarisation_of_plasmon_and_onset": "along c", "lowest_plasmon_eV": 22.46, "interband_onset_eV": null, "reflectance_percent": {"450 nm": 64, "550 nm": 66, "633 nm": 63, "650 nm": 63}, "permittivity_at_633_nm": {"ε1": 9.7, "ε2": 45}, "interband_ε2": {"0.5 eV": 45, "0.75 eV": 35, "1 eV": 37, "1.25 eV": 42, "1.5 eV": 42, "2 eV": 45, "3 eV": 29, "5 eV": 6.8}, "colour_CIELAB": {"L*": 85, "a*": -1, "b*": 0, "C*": 2}, "sunlight_absorbed_by_an_opaque_piece_percent": 36, "daylight_through_a_10_nm_film_percent": 8, "width_of_hyperbolic_range_eV": 0.0, "absorption_of_a_small_sphere_in_water_um2_per_um3": {"400 to 700 nm": 7.2, "700 to 1350 nm": 2.9}, "mean_interband_ε2_from_800_to_2500_nm": 39}, "ground_state": {"method": "r²SCAN", "program": "dft", "energy_above_hull_meV_per_atom": 50, "magnetic_order": "ferromagnetic", "kind_of_order_is_decided_in_this_method": false}, "notes_on_the_results": {"notes": ["The free electrons' plasma energy is 4.71 eV (4.0 along a, 4.5 along b and 5.5 along c). The plasmon is given for light polarised along c, where the crystal conducts best. That polarisation's ε₁ first rises through zero at 1.09 eV, but with an ε₂ of 34 that is too damped to count as a plasmon. The lowest zero that is sharp, or has little loss, is the plasmon at 22.46 eV.", "Up to 8 eV, the mean ε₂ of the transitions between bands has a local peak of 46 at 2.1 eV. For light polarised along c, the ε₂ of the transitions between bands is already over 1 at 0.3 eV, the lowest energy that is looked at, so no onset is given. A clear window, in which it stays under 1 just above the plasmon, is looked for only where the plasmon lies under 5 eV.", "At 633 nm, depending on the polarisation, it reflects 65% along a, 63% along b and 62% along c, a contrast of 4 points by the unrounded values.", "The absorption of a small sphere of it in water has no strong, clear peak between 0.5 and 5 eV, but rises to 64 μm² per μm³ by 5 eV. The sphere's plasmon needs ε₁ near −3.5 and a small ε₂.", "From 0.59 eV to 1.08 eV, ε₁ is negative for one polarisation and positive for another, and that is the widest of several such stretches. But to count as hyperbolic it has to be larger in size than ε₂ in both, and no such range is 0.05 eV wide. Within that stretch it comes nearest at 0.82 eV, where ε is 18 + 36i along a, 19 + 41i along b and −20 + 39i along c.", "The remaining notes are on the crystal's structure and ground state.", "The magnetic order is undecided, since the lowest states are too close to rank with confidence. DFT often gives a metal weak moments that the real one lacks, so this one's may not be real."]}, "run_times": {"this_property": ["r²SCAN single point with independent-particle optics (4 atoms, 4,004 k-points, 2,002-point k-mesh for the optics, 71 bands, k·p interpolation between the k-points, spin-polarised): 54 s on 16 vCPUs (AMD EPYC)."]}}